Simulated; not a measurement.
{"formula": "La2AgCuO2S2", "space_group": "P-4m2", "property": "Bader charges", "method": {"name": "r²SCAN, with Bader's analysis of the density", "program": "our DFT code", "known_error": "In our tests on over 100 crystals, our DFT code's and VASP's mean charges of an element differed by 0.01 e in the median, and by about 0.3 e at most, in perchlorates, where our DFT code's match a calculation with all the electrons."}, "notes": ["A Bader charge is not an oxidation state: in a salt it's usually smaller, and in an alloy it also counts how the atoms share the space.", "Our own script averages the atoms' charges, and gives any maximum of the density on a bond between two like atoms of a non-metal or metalloid to those atoms.", "The remaining notes are on the crystal's structure and ground state.", "r²SCAN binds monovalent Cu in oxides too weakly against divalent Cu and the metal, by about 0.1 eV for each Cu atom in our test against measurement. So it makes Cu₂O unstable against CuO and Cu, though the real one is stable.", "r²SCAN puts Cu's and Ag's filled d levels too high, so such a compound's gap is typically 0.6 to 1.1 eV too narrow, and can close."], "structure": {"cell": {"a": 4.03, "c": 8.827}, "sites": [["Ag", "1a", 0, 0, 0], ["La", "2g", 0, 0.5, 0.3586], ["Cu", "1b", 0.5, 0.5, 0], ["O", "1c", 0.5, 0.5, 0.5], ["O", "1d", 0, 0, 0.5], ["S", "2g", 0, 0.5, 0.8224]], "relaxed_in": "r²SCAN", "starting_structure": "a calculated one from the Open Quantum Materials Database"}, "values": {"mean_charges_e": {"Ag": 0.27, "La": 2.06, "Cu": 0.44, "O": -1.34, "S": -1.08}, "mean_basin_volumes_Å3": {"Ag": 17.9, "La": 19.2, "Cu": 13.7, "O": 12.9, "S": 23.7}}, "ground_state": {"method": "r²SCAN", "program": "our DFT code", "energy_above_hull_meV_per_atom": 33, "magnetic_order": "none"}, "run_times": {"this_property": ["Our DFT code, r²SCAN single point with Bader charges (8 atoms, 294 k-points): 18 s on 4 vCPUs (AMD EPYC)."]}}